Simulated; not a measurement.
{"step": "SiN(CH3)2* → N(CH3)2* + Si*", "face": "δ-Ni₂Si(100)", "about": "Part of a network of reactions for the thermal atomic layer deposition of Ni2Si on itself. The slab was cut from the crystal at rev-vdW-DF2's lattice (a = 5.016, b = 3.715, c = 7.040 Å), and is 6.9 Å thick, with its lowest 44% of atoms held and Ni outermost. In rev-vdW-DF2 it had the lowest surface energy, by only 1 to 3%, of 57 endings of 9 low-index faces that aren't polar, each in its smallest cell, at chemical potentials midway between those of the film's equilibria with its two neighbouring solids. In rev-vdW-DF2's tests of this slab with Cl, CO and an adatom, a finer k-mesh than the energies' moved an energy of adsorption by up to 0.007 eV (0.5%), a wider cell (where the site was the same) by 0.009 eV (0.7%), and more held layers by 0.07 eV (5.0%), where the percentages are of those energies' mean size. The film is taken to be this form of the crystal, though it may grow in another, or be amorphous.", "method": "Plane-wave PAW DFT in our DFT code. rev-vdW-DF2 made the structures and vibrations, from starts that learned potentials proposed, and r²SCAN+rVV10, optB88-vdW and RPBE are single points on those structures. optB88-vdW is close kin to rev-vdW-DF2, so their agreement shows little, and RPBE has no dispersion, so it binds large fragments too weakly. A star marks what is adsorbed. Each fragment is alone in its cell on a clean face, where a film that grows is crowded and rough. Energies are electronic, with no zero-point energy unless they say so. The slab is Ni48Si24, with its lowest 32 atoms held, in a cell of 1.05 nm² by 25 Å, with a dipole correction. Its k-mesh is 2×2 shifted for structures and 3×3 for energies, which are extrapolated from a Gaussian smearing of 0.2 eV. Each energy had a search for lower electronic states. rev-vdW-DF2's also tested for a magnet, and the other methods have spin only where it found one. Wavenumbers are with the slab held still, so by the reduced mass the stretch of a bond to one of its atoms is too low, by up to about half where that atom is much the lighter. Reactants and products are each at their lowest found, and apart, from runs that aren't among those timed here. Atoms count as bonded within 1.22 times the sum of their covalent radii plus 0.1 Å, and hollows of different stacking aren't told apart.", "search": "The learned potential PET-MAD began 18 scans and 40 guesses with the bonds half made, and refined the lowest, which it also tried at 24 other places. Another learned potential climbed from 32 copies of the lowest tops. DFT tried 3 of the lowest paths, and a lower one may exist. Moves between sites and conformers are taken to be faster than the step. One calculator jumped between all these structures, which is the likely cause of any warning on its trajectory's energy.", "known_errors": ["Against 15 barriers of small molecules on Ru, Rh, Ir and NiAl, derived from measurements (three are those of functionals that match molecular beams, one of them RPBE), the mean absolute error was 0.41 eV (46% of the mean size) in rev-vdW-DF2, 0.50 (55%) in r²SCAN+rVV10, 0.35 (39%) in optB88-vdW and 0.16 (18%) in RPBE. On average rev-vdW-DF2 put the 7 from the gas 0.56 eV (77%) too low, the 5 splittings on the surface 0.29 eV (31%) too low and the 3 recombinations 0.28 eV (22%) too high. In rev-vdW-DF2, 29 differences between them of over 0.2 eV (0.87 on average) were 58% off, and 86% had the right sign. So rev-vdW-DF2 missed our pass mark (0.2 eV and 25%, with differences under 50% off and 85% right in sign). RPBE met it. Trends between faces are barely tested. No measured case had a halogen, a precursor or a large ligand, or was on Mo or a silicide.", "A random 162 steps were searched again on PET-MAD alone, about three times as hard and from another seed. In rev-vdW-DF2 its top was over 0.1 eV lower (about 14% of a typical barrier) in 24, and that much higher in 11. Only 10 of the lower ones were converged saddles that lead to the products, and those were at most 0.5 eV lower.", "As a test of the program alone, VASP made r²SCAN+rVV10 single points on the same structures for 1099 steps of smaller fragments without spin. Its barriers differed from our DFT code's by a mean 0.004 eV (0.6% of their mean size), and by at most 0.03."], "outcome": "The top is a saddle that was converged on DFT's forces, with a negative curvature along its mode. DFT relaxations from its two sides gave the structures before and after it. Those could stop at 0.05 eV/Å, so either may be a shelf and no true minimum.", "top_above_the_reactants_eV": {"rev-vdW-DF2": 0.84, "r²SCAN+rVV10": 0.92, "optB88-vdW": 0.84, "RPBE": 1.18, "range": "0.34 eV, 36% of their mean size (0.08 eV without RPBE)"}, "reaction_energy_eV": {"rev-vdW-DF2": 0.08, "r²SCAN+rVV10": 0.2, "optB88-vdW": 0.08, "RPBE": 0.29, "range": "0.21 eV, 129% of their mean size (0.12 eV without RPBE)", "signs": "agree"}, "rates": {"about": "By transition-state theory, at kT/h over the highest in free energy of the top and the two sides, with no tunnelling, diffusion or count of equivalent paths. Where two fragments meet, a constant is per site, and is to be multiplied by both coverages. The adsorbate's atoms vibrate harmonically on a rigid slab, with imaginary modes and those under 50 cm⁻¹ raised to that, which understates the entropy of what is loosely bound.", "°C": [200, 300, 400], "forward": {"rev-vdW-DF2_zero_point_change_to_the_top_eV": -0.03, "rev-vdW-DF2_prefactor_over_the_top_at_300_°C_per_s": "1.4e+12", "log10_rate_constant_per_s": {"rev-vdW-DF2": [3.6, 5.1, 6.2], "r²SCAN+rVV10": [2.7, 4.3, 5.5], "optB88-vdW": [3.6, 5.1, 6.1], "RPBE": [-0.1, 2.0, 3.6], "range": [3.7, 3.1, 2.6], "range_without_RPBE": [0.9, 0.8, 0.7]}}, "backward": {"rev-vdW-DF2_zero_point_change_to_the_top_eV": -0.04, "rev-vdW-DF2_prefactor_over_the_top_at_300_°C_per_s": "1.6e+13", "log10_rate_constant_per_s": {"rev-vdW-DF2": [5.6, 6.9, 7.9], "r²SCAN+rVV10": [5.8, 7.2, 8.1], "optB88-vdW": [5.5, 6.9, 7.8], "RPBE": [4.1, 5.7, 6.9], "range": [1.7, 1.5, 1.2], "range_without_RPBE": [0.3, 0.3, 0.3]}}}, "in_rev-vdW-DF2": {"apart": {"SiN(CH3)2*": "Si to 3 Ni and 1 Si", "N(CH3)2*": "N to 1 Ni and 1 Si", "Si*": "Si to 4 Ni and 1 Si"}, "along_the_path": {"before": {"eV_against_the_top_on_the_structures_mesh": -0.34, "parting_N5–Si10_Å": 1.94, "bonded": "N to 1 Si; Si to 3 Ni and 2 Si"}, "top": {"eV_against_the_top_on_the_structures_mesh": 0.0, "parting_N5–Si10_Å": 2.71, "bonded": "N to 1 Si; Si to 3 Ni and 1 Si"}, "after": {"eV_against_the_top_on_the_structures_mesh": -0.72, "parting_N5–Si10_Å": 3.82, "bonded": "N to 1 Ni and 1 Si; Si to 3 Ni and 1 Si"}}, "at_the_top": {"bonds_to_the_slab_Å": {"N5–Si(s)": [1.83], "Si10–Ni(s)": [2.2, 2.22, 2.61], "Si10–Si(s)": [2.56]}, "own_bonds_Å": {"C1–N5": 1.47, "N5–C6": 1.47}, "bader_charge_e": -0.17, "bader_charges_e": {"C1": 0.31, "N5": -1.33, "C6": 0.31, "Si10": 0.46}, "work_function_eV": {"clean": 4.95, "with_it": 4.52}, "d_band_centre_of_the_bonded_atoms_when_clean_eV": -1.52, "largest_move_of_a_slab_atom_Å": 0.25, "wavenumbers_cm-1": "143i 81 87 129 165 221 251 262 283 294 304 494 902 1025 1060 1103 1120 1213 1381 1402 1412 1425 1428 1445 2876 2883 2943 2952 2999 3008", "structure_Å": "C1 0.00 0.00 2.24; H2 -0.01 0.46 3.24; H3 -0.20 -1.08 2.35; H4 1.00 0.13 1.81; N5 -1.01 0.63 1.39; C6 -2.33 0.59 2.03; H7 -3.08 1.08 1.40; H8 -2.28 1.10 3.00; H9 -2.66 -0.46 2.20; Si10 -0.57 3.30 1.20; Si(s) -0.73 0.64 -0.41; Ni(s) -1.13 2.77 -1.30; Si(s) 0.45 4.49 -0.84; Ni(s) -1.83 4.74 0.06; Ni(s) 0.97 2.34 -0.05"}}, "notes_on_the_results": {"doubts": ["Si* moves an atom of the slab by 0.76 Å, so it doesn't simply lie on the face as that was cut."]}, "run_times": ["a search for a fragment's poses with the learned potential PET-MAD (82 atoms): 638 s on 16 vCPUs (Intel Xeon).", "a search for a step's saddles with the learned potential PET-MAD (82 atoms): 648 s on 16 vCPUs (AMD EPYC).", "rev-vdW-DF2 search for a saddle and its ends in our DFT code, with the learned potential PET-MAD choosing the steps (82 atoms): 801 s on 16 vCPUs (AMD EPYC).", "rev-vdW-DF2 relaxation of a slab in our DFT code (72 atoms): 23 s on 16 vCPUs (AMD EPYC).", "rev-vdW-DF2 single point on a slab in our DFT code, with a search for lower electronic states, 3 runs (72 to 82 atoms): 17 to 388 s each on 16 vCPUs (AMD EPYC, Intel Xeon).", "r²SCAN+rVV10 single point on a slab in our DFT code, with a search for lower electronic states, 2 runs (72 to 82 atoms): 100 to 213 s each on 16 vCPUs (AMD EPYC, Intel Xeon).", "optB88-vdW single point on a slab in our DFT code, with a search for lower electronic states, 2 runs (72 to 82 atoms): 37 to 67 s each on 16 vCPUs (AMD EPYC, Intel Xeon).", "RPBE single point on a slab in our DFT code, with a search for lower electronic states, 2 runs (72 to 82 atoms): 30 to 53 s each on 16 vCPUs (AMD EPYC, Intel Xeon).", "searches for saddles and their ends with a learned potential, and not DFT (82 atoms): 51 s on one shared H100.", "rev-vdW-DF2 force constants of an adsorbate by finite differences in our DFT code, 2 runs (82 atoms): 659 to 672 s each on 16 vCPUs (Intel Xeon)."]}